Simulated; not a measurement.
{"formula": "RbDyO2", "space_group": "R-3m", "property": "point defect", "of": {"defect": "interstitial H"}, "method": {"name": "r²SCAN supercell at one k-point, searched from several starting structures in PBEsol, corrected for its size, and set against HSE06's band edges", "program": "VASP 6.6.1, with our DFT code for the band edges and the permittivity, and pydefect 0.10.1 for the correction", "known_error": "Hydrogen's levels were 0.07 eV from measured ones on average in eight semiconductors, though in wide gaps it came out deep where a shallow state is also seen; formation energies were 0.5 eV off for Schottky and Frenkel pairs, nearly all in halides, and a like calculation of neutral oxygen vacancies was 0.8 eV off."}, "notes": ["Charges from +1 to −1 were calculated, in a supercell of 48 atoms whose images lie 9.7 Å apart. There, at one mean-value k-point, away from Γ, VASP relaxed ten defect structures with PBEsol, and then, with r²SCAN, the best at each charge that the defect held. A relaxation stops, often at its first step in the second functional, once it is predicted to gain under 4 meV more in the first or 8 meV in the second, and that gain is counted. One that runs out of steps may have up to 50 meV left. The size correction (after Kumagai and Oba) uses a static permittivity of 10.0 to 17.0 by axis.", "Aligned by the mean electrostatic potential, HSE06's valence-band top lies 0.72 eV below r²SCAN's, and its conduction-band bottom 0.27 eV above r²SCAN's, whose gap is 4.08 eV with the supercell's settings. The 4f electrons of Dy are held in the core, so any band edge, level or trapping that they would bring is left out. Unless it is said below, a deep level stays put while those edges move, so its depth changes by that edge's shift.", "Only its likeliest places were calculated, so a lower one may have been missed. Only the nearest neighbours are listed, so longer bonds may be left out. HSE06 often makes so wide a gap too narrow, by a few tenths of an eV or, in the widest, by over 2 eV, so levels may lie further from one edge or both than is given, and one just inside the true gap may be missed. The edges' error also passes into the formation energies of charged states, and of those with a shallow or localised carrier.", "The remaining notes are on the crystal's structure and ground state.", "Dy is calculated as trivalent, with its 4f electrons held in the core, so their moment and levels are left out. Its PAW file is pslibrary's, regenerated with an added f projector that was set by agreement with VASP.", "The gap in r²SCAN is usually too narrow, but the 4f levels that are left out, above all Pr's and Tb's, can really lie inside a wide gap, and make the real one narrower still."], "caution": "Some of these results are doubtful; see the notes after them.", "values": {"host_band_gap_eV": 5.08, "stable_charges": [1, -1], "transition_levels": [{"charges": "+1/-1", "above_valence_band_eV": 3.58, "below_conduction_band_eV": 1.49}], "formation_energy_with_fermi_level_at_valence_band_top_eV": {"+1": -1.47, "-1": 5.7}, "formation_energy_with_fermi_level_in_mid_gap_eV": 1.07, "growth_for_these_energies": {"favours_the_defect": "most", "chemical_potentials_from_elements_at_0_K_eV": {"H": -0.71}, "in_equilibrium_with": ["H₂ gas at 1000 K and 1 bar"]}}, "structure": {"cell": {"a": 3.478, "c": 19.527}, "sites": [["Rb", "3a", 0, 0, 0], ["Dy", "3b", 0, 0, 0.5], ["O", "6c", 0, 0, 0.2253]], "relaxed_in": "r²SCAN", "starting_structure": "a measured one from the Crystallography Open Database"}, "ground_state": {"method": "r²SCAN", "program": "our DFT code", "energy_above_hull_meV_per_atom": 0, "magnetic_order_without_4f_moments": "none"}, "notes_on_the_results": {"notes": ["The level (+1/−1) takes more than one electron at once (negative U), and there the charge 0 lies 0.48 eV higher with its electron self-trapped (and its self-interaction taken out).", "At a charge of +1, it has 1 O at 0.96 Å. At a charge of −1, it has 1 Dy at 2.00 Å and 3 Rb at 2.33 to 2.36 Å.", "The following capture's numbers are only for information, and aren't settled, since one of its two states is never stable. At a charge of 0 the defect can capture a hole from the valence-band top, which frees 4.06 eV. The atoms then move, by 3.9 amu^½ Å in mass-weighted distance, and give 2.50 eV to phonons, so the emission peaks at 1.56 eV. Of that relaxation, 0.41 eV is the correction for the cell's size, mostly for the ions' polarisation beyond it. The motion and its forces are only those within the cell. By the forces that set off that motion, the phonons' mean energy is 176 meV, and so the Huang–Rhys factor is 14. That makes the band 1.56 eV wide at half its height in the cold, and 1.56 eV at 300 K. The two states' parabolas cross 0.25 eV up, which is the classical barrier to capture without light. Any error in HSE06's gap passes into these energies. This capture is at the level (+1/0), 4.06 eV above the valence-band top and 1.02 eV below the conduction-band bottom. That isn't among the levels above, since the state at a charge of 0 misses being stable by 0.48 eV where it comes nearest. In that state the electron traps itself. 30% of its orbital is on one O, with 18% on one H, 10% on one Dy and 18% in all on two Rb nearby. The O's bond to H, of 0.96 Å, lengthens by 0.35 Å, its 3 bonds to Dy, of 2.50 Å, change by between −0.18 and +0.01 Å, and its 3 bonds to Rb, of 2.91 to 3.03 Å, change by between −0.09 and +0.18 Å. The O moves 0.28 Å relative to those neighbours.", "With the Fermi level at the valence-band top, the formation energy is 2.59 eV at a charge of 0. By these runs that charge is never stable.", "H₂ is taken as no richer than at 1000 K and 1 bar, and all else is at 0 K. Steam and hydrogen's other gaseous compounds are counted only as solids at 0 K, so in a crystal that hydrogen reduces easily the true formation energy is higher. With the Fermi level less than 1.47 eV above the valence-band top its energy is below zero, so it would form until it had pushed the Fermi level back.", "Another form of this crystal is 2 meV per atom lower, so this one may be unstable to a distortion that this supercell can't hold."]}, "run_times": {"this_property": ["Our DFT code, r²SCAN single point (4 atoms, 196 k-points): 5 s on 4 vCPUs (AMD EPYC).", "Our DFT code, HSE06 single point with band energies (4 atoms, 81 k-points, bands at 2 k-points): 19 s on 16 vCPUs (AMD EPYC).", "Our DFT code, r²SCAN single point with band energies (4 atoms, 432 k-points, bands at 4 k-points): 7 s on 4 vCPUs (AMD EPYC).", "Our DFT code, r²SCAN DFPT Γ-point phonons, permittivity and Born charges with their ground state (4 atoms, 196 k-points, 256-point k-mesh for the field's response in a reduced basis, 672-point k-mesh for the sum of the electric susceptibility): 99 s on 4 vCPUs (Intel Xeon 6975P-C).", "pydefect, finite-size charge corrections, 14 runs: 2 to 3 s each on 4 vCPUs (AMD EPYC), summing to 39 s.", "Its runs, timed or not, include those on the perfect crystal, and any on an element, but not those behind its hull of competing phases."]}}